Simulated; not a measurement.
{"series": "Core levels of the products of the adsorption of AlMe2(OiPr) on H-ended (100) faces", "what_changes": "the semiconductor", "about": "These values are gathered from the members' own records, and the series may have further members that aren't given here. A pair of members is compared in the methods that have both. The methods disagree on it if two put it in opposite orders, each by more than any stated margin, and it's otherwise too close to tell if one is within that margin. Signs are counted likewise. A percentage is null where the mean size is within the margin. Agreement between methods doesn't show that they're right.", "quantities": [{"quantity": "Al 2p3/2 binding energy from the clean face's vacuum level, in eV", "methods_and_checks": ["Plane-wave PAW DFT in VASP 6.6.1, as the difference of total energies with and without a core hole, corrected on a surface for the hole's periodic images. Each functional takes the same structure, which r²SCAN+rVV10 in our DFT code relaxed, mostly from a learned potential's proposal. Each element's binding energies are tied to one measured line, so the functionals' agreement on their size shows little, and it's their changes between members that test them. The runs have a frozen core, and on our test molecules r²SCAN's 2p shifts of Al, Si, P and S were on average 6 to 7% larger than all-electron PySCF's, by up to 0.6 eV, and some metals' were off by as large a share or more. A small shift whose initial- and final-state parts nearly cancel can be off by a larger one. A member with unlike atoms of an element gives the sort that its note names. Unless the quantity names an element, that atom can be of another element from one member to the next, as the one that binds comes first. Outside metals each face has its own zero, its vacuum level, so a change of binding energy between faces includes that of their potentials, and spectra wouldn't show it as it stands. Members can differ in their site and coverage, and their own records have the known errors."], "members": [{"member": "Si(100)-(2×1), with one H on each dimer atom", "note": "2p3/2 of Al in C5H13AlO, bonded to O and 2 C, and to Si of the surface; its sort is unchecked against measurements", "r²SCAN": 77.41, "HSE06": 77.33, "PBEsol": 77.34}, {"member": "Si₀.₅Ge₀.₅(100)-(2×1), with one H on each dimer atom", "note": "2p3/2 of Al in C5H13AlO, bonded to O and 2 C, and to Ge of the surface; its sort is unchecked against measurements", "r²SCAN": 77.53, "HSE06": 77.44, "PBEsol": 77.45}], "agreement": {"margin": 0.1, "all methods": {"on_each_member's_sign": {"agree": 2, "disagree": 0}, "on_each_pair's_order": {"agree": 1, "disagree": 0}}, "HSE06 against r²SCAN": {"on_each_member's_sign": {"agree": 2, "disagree": 0}, "on_each_pair's_order": {"agree": 1, "disagree": 0}, "mean_difference": -0.085, "mean_absolute_difference_as_percent_of_the_mean_size": 0.1, "mean_absolute_difference_in_changes_between_members_as_percent_of_their_mean_size": 8.3}, "PBEsol against r²SCAN": {"on_each_member's_sign": {"agree": 2, "disagree": 0}, "on_each_pair's_order": {"agree": 1, "disagree": 0}, "mean_difference": -0.075, "mean_absolute_difference_as_percent_of_the_mean_size": 0.1, "mean_absolute_difference_in_changes_between_members_as_percent_of_their_mean_size": 8.3}}}, {"quantity": "shift from free AlMe2(OiPr)'s Al bonded to O and 2 C, in eV", "methods_and_checks": ["Plane-wave PAW DFT in VASP 6.6.1, as the difference of total energies with and without a core hole, corrected on a surface for the hole's periodic images. Each functional takes the same structure, which r²SCAN+rVV10 in our DFT code relaxed, mostly from a learned potential's proposal. Each element's binding energies are tied to one measured line, so the functionals' agreement on their size shows little, and it's their changes between members that test them. The runs have a frozen core, and on our test molecules r²SCAN's 2p shifts of Al, Si, P and S were on average 6 to 7% larger than all-electron PySCF's, by up to 0.6 eV, and some metals' were off by as large a share or more. A small shift whose initial- and final-state parts nearly cancel can be off by a larger one. A member with unlike atoms of an element gives the sort that its note names. Unless the quantity names an element, that atom can be of another element from one member to the next, as the one that binds comes first. Outside metals each face has its own zero, its vacuum level, so a change of binding energy between faces includes that of their potentials, and spectra wouldn't show it as it stands. Members can differ in their site and coverage, and their own records have the known errors."], "members": [{"member": "Si(100)-(2×1), with one H on each dimer atom", "note": "2p3/2 of Al in C5H13AlO, bonded to O and 2 C, and to Si of the surface; counted from free AlMe2(OiPr)'s Al bonded to O and 2 C; its sort is unchecked against measurements", "r²SCAN": -2.03, "HSE06": -2.09, "PBEsol": -2.03}, {"member": "Si₀.₅Ge₀.₅(100)-(2×1), with one H on each dimer atom", "note": "2p3/2 of Al in C5H13AlO, bonded to O and 2 C, and to Ge of the surface; counted from free AlMe2(OiPr)'s Al bonded to O and 2 C; its sort is unchecked against measurements", "r²SCAN": -1.91, "HSE06": -1.99, "PBEsol": -1.93}], "agreement": {"margin": 0.1, "all methods": {"on_each_member's_sign": {"agree": 2, "disagree": 0}, "on_each_pair's_order": {"agree": 0, "disagree": 0, "too_close_to_tell": 1}}, "HSE06 against r²SCAN": {"on_each_member's_sign": {"agree": 2, "disagree": 0}, "on_each_pair's_order": {"agree": 0, "disagree": 0, "too_close_to_tell": 1}, "mean_absolute_difference_as_percent_of_the_mean_size": 3.6, "mean_absolute_difference_in_changes_between_members_as_percent_of_their_mean_size": 16.7}, "PBEsol against r²SCAN": {"on_each_member's_sign": {"agree": 2, "disagree": 0}, "on_each_pair's_order": {"agree": 0, "disagree": 0, "too_close_to_tell": 1}, "mean_difference": -0.01, "mean_absolute_difference_as_percent_of_the_mean_size": 0.5, "mean_absolute_difference_in_changes_between_members_as_percent_of_their_mean_size": 16.7}}}, {"quantity": "O 1s binding energy from the clean face's vacuum level, in eV", "methods_and_checks": ["Plane-wave PAW DFT in VASP 6.6.1, as the difference of total energies with and without a core hole, corrected on a surface for the hole's periodic images. Each functional takes the same structure, which r²SCAN+rVV10 in our DFT code relaxed, mostly from a learned potential's proposal. Each element's binding energies are tied to one measured line, so the functionals' agreement on their size shows little, and it's their changes between members that test them. The runs have a frozen core, and on our test molecules r²SCAN's 2p shifts of Al, Si, P and S were on average 6 to 7% larger than all-electron PySCF's, by up to 0.6 eV, and some metals' were off by as large a share or more. A small shift whose initial- and final-state parts nearly cancel can be off by a larger one. A member with unlike atoms of an element gives the sort that its note names. Unless the quantity names an element, that atom can be of another element from one member to the next, as the one that binds comes first. Outside metals each face has its own zero, its vacuum level, so a change of binding energy between faces includes that of their potentials, and spectra wouldn't show it as it stands. Members can differ in their site and coverage, and their own records have the known errors."], "members": [{"member": "Si(100)-(2×1), with one H on each dimer atom", "note": "1s of O in C5H13AlO, bonded to C and Al, and to Si of the surface; its sort is unchecked against measurements", "r²SCAN": 537.65, "HSE06": 537.61, "PBEsol": 537.66}, {"member": "Si₀.₅Ge₀.₅(100)-(2×1), with one H on each dimer atom", "note": "1s of O in C5H13AlO, bonded to C and Al, and to Si of the surface; its sort is unchecked against measurements", "r²SCAN": 537.69, "HSE06": 537.64, "PBEsol": 537.68}], "agreement": {"margin": 0.1, "all methods": {"on_each_member's_sign": {"agree": 2, "disagree": 0}, "on_each_pair's_order": {"agree": 0, "disagree": 0, "too_close_to_tell": 1}}, "HSE06 against r²SCAN": {"on_each_member's_sign": {"agree": 2, "disagree": 0}, "on_each_pair's_order": {"agree": 0, "disagree": 0, "too_close_to_tell": 1}, "mean_difference": -0.045, "mean_absolute_difference_as_percent_of_the_mean_size": 0.0, "mean_absolute_difference_in_changes_between_members_as_percent_of_their_mean_size": null}, "PBEsol against r²SCAN": {"on_each_member's_sign": {"agree": 2, "disagree": 0}, "on_each_pair's_order": {"agree": 0, "disagree": 0, "too_close_to_tell": 1}, "mean_difference": 0.0, "mean_absolute_difference_as_percent_of_the_mean_size": 0.0, "mean_absolute_difference_in_changes_between_members_as_percent_of_their_mean_size": null}}}, {"quantity": "shift from free AlMe2(OiPr)'s O bonded to C and Al, in eV", "methods_and_checks": ["Plane-wave PAW DFT in VASP 6.6.1, as the difference of total energies with and without a core hole, corrected on a surface for the hole's periodic images. Each functional takes the same structure, which r²SCAN+rVV10 in our DFT code relaxed, mostly from a learned potential's proposal. Each element's binding energies are tied to one measured line, so the functionals' agreement on their size shows little, and it's their changes between members that test them. The runs have a frozen core, and on our test molecules r²SCAN's 2p shifts of Al, Si, P and S were on average 6 to 7% larger than all-electron PySCF's, by up to 0.6 eV, and some metals' were off by as large a share or more. A small shift whose initial- and final-state parts nearly cancel can be off by a larger one. A member with unlike atoms of an element gives the sort that its note names. Unless the quantity names an element, that atom can be of another element from one member to the next, as the one that binds comes first. Outside metals each face has its own zero, its vacuum level, so a change of binding energy between faces includes that of their potentials, and spectra wouldn't show it as it stands. Members can differ in their site and coverage, and their own records have the known errors."], "members": [{"member": "Si(100)-(2×1), with one H on each dimer atom", "note": "1s of O in C5H13AlO, bonded to C and Al, and to Si of the surface; counted from free AlMe2(OiPr)'s O bonded to C and Al; its sort is unchecked against measurements", "r²SCAN": 0.86, "HSE06": 0.86, "PBEsol": 0.74}, {"member": "Si₀.₅Ge₀.₅(100)-(2×1), with one H on each dimer atom", "note": "1s of O in C5H13AlO, bonded to C and Al, and to Si of the surface; counted from free AlMe2(OiPr)'s O bonded to C and Al; its sort is unchecked against measurements", "r²SCAN": 0.89, "HSE06": 0.89, "PBEsol": 0.76}], "agreement": {"margin": 0.1, "all methods": {"on_each_member's_sign": {"agree": 2, "disagree": 0}, "on_each_pair's_order": {"agree": 0, "disagree": 0, "too_close_to_tell": 1}}, "HSE06 against r²SCAN": {"on_each_member's_sign": {"agree": 2, "disagree": 0}, "on_each_pair's_order": {"agree": 0, "disagree": 0, "too_close_to_tell": 1}, "mean_difference": 0.0, "mean_absolute_difference_as_percent_of_the_mean_size": 0.0, "mean_absolute_difference_in_changes_between_members_as_percent_of_their_mean_size": null}, "PBEsol against r²SCAN": {"on_each_member's_sign": {"agree": 2, "disagree": 0}, "on_each_pair's_order": {"agree": 0, "disagree": 0, "too_close_to_tell": 1}, "mean_difference": -0.125, "mean_absolute_difference_as_percent_of_the_mean_size": 14.3, "mean_absolute_difference_in_changes_between_members_as_percent_of_their_mean_size": null}}}, {"quantity": "C 1s binding energy from the clean face's vacuum level, in eV", "methods_and_checks": ["Plane-wave PAW DFT in VASP 6.6.1, as the difference of total energies with and without a core hole, corrected on a surface for the hole's periodic images. Each functional takes the same structure, which r²SCAN+rVV10 in our DFT code relaxed, mostly from a learned potential's proposal. Each element's binding energies are tied to one measured line, so the functionals' agreement on their size shows little, and it's their changes between members that test them. The runs have a frozen core, and on our test molecules r²SCAN's 2p shifts of Al, Si, P and S were on average 6 to 7% larger than all-electron PySCF's, by up to 0.6 eV, and some metals' were off by as large a share or more. A small shift whose initial- and final-state parts nearly cancel can be off by a larger one. A member with unlike atoms of an element gives the sort that its note names. Unless the quantity names an element, that atom can be of another element from one member to the next, as the one that binds comes first. Outside metals each face has its own zero, its vacuum level, so a change of binding energy between faces includes that of their potentials, and spectra wouldn't show it as it stands. Members can differ in their site and coverage, and their own records have the known errors."], "members": [{"member": "Si(100)-(2×1), with one H on each dimer atom", "note": "1s of C in C5H13AlO, bonded to H, O and 2 C; its own record has a doubt; its sort is unchecked against measurements. Its energy was slow to settle, probably as electrons drifted into a level that the hole pulls down, so every functional's value may include some or all of that transfer.", "HSE06": 291.9, "PBEsol": 291.74}, {"member": "Si₀.₅Ge₀.₅(100)-(2×1), with one H on each dimer atom", "note": "1s of C in C5H13AlO, bonded to H, O and 2 C; its own record has a doubt; its sort is unchecked against measurements. Its energy was slow to settle, probably as electrons drifted into a level that the hole pulls down, so every functional's value may include some or all of that transfer.", "HSE06": 291.91, "PBEsol": 291.75}]}, {"quantity": "shift from free AlMe2(OiPr)'s C bonded to H, O and 2 C, in eV", "methods_and_checks": ["Plane-wave PAW DFT in VASP 6.6.1, as the difference of total energies with and without a core hole, corrected on a surface for the hole's periodic images. Each functional takes the same structure, which r²SCAN+rVV10 in our DFT code relaxed, mostly from a learned potential's proposal. Each element's binding energies are tied to one measured line, so the functionals' agreement on their size shows little, and it's their changes between members that test them. The runs have a frozen core, and on our test molecules r²SCAN's 2p shifts of Al, Si, P and S were on average 6 to 7% larger than all-electron PySCF's, by up to 0.6 eV, and some metals' were off by as large a share or more. A small shift whose initial- and final-state parts nearly cancel can be off by a larger one. A member with unlike atoms of an element gives the sort that its note names. Unless the quantity names an element, that atom can be of another element from one member to the next, as the one that binds comes first. Outside metals each face has its own zero, its vacuum level, so a change of binding energy between faces includes that of their potentials, and spectra wouldn't show it as it stands. Members can differ in their site and coverage, and their own records have the known errors."], "members": [{"member": "Si(100)-(2×1), with one H on each dimer atom", "note": "1s of C in C5H13AlO, bonded to H, O and 2 C; counted from free AlMe2(OiPr)'s C bonded to H, O and 2 C; its own record has a doubt; its sort is unchecked against measurements. Its energy was slow to settle, probably as electrons drifted into a level that the hole pulls down, so every functional's value may include some or all of that transfer.", "HSE06": -0.04, "PBEsol": -0.2}, {"member": "Si₀.₅Ge₀.₅(100)-(2×1), with one H on each dimer atom", "note": "1s of C in C5H13AlO, bonded to H, O and 2 C; counted from free AlMe2(OiPr)'s C bonded to H, O and 2 C; its own record has a doubt; its sort is unchecked against measurements. Its energy was slow to settle, probably as electrons drifted into a level that the hole pulls down, so every functional's value may include some or all of that transfer.", "HSE06": -0.03, "PBEsol": -0.19}]}, {"quantity": "shift from free AlMe2(OiPr)'s C bonded to 3 H and Al, in eV", "methods_and_checks": ["Plane-wave PAW DFT in VASP 6.6.1, as the difference of total energies with and without a core hole, corrected on a surface for the hole's periodic images. Each functional takes the same structure, which r²SCAN+rVV10 in our DFT code relaxed, mostly from a learned potential's proposal. Each element's binding energies are tied to one measured line, so the functionals' agreement on their size shows little, and it's their changes between members that test them. The runs have a frozen core, and on our test molecules r²SCAN's 2p shifts of Al, Si, P and S were on average 6 to 7% larger than all-electron PySCF's, by up to 0.6 eV, and some metals' were off by as large a share or more. A small shift whose initial- and final-state parts nearly cancel can be off by a larger one. A member with unlike atoms of an element gives the sort that its note names. Unless the quantity names an element, that atom can be of another element from one member to the next, as the one that binds comes first. Outside metals each face has its own zero, its vacuum level, so a change of binding energy between faces includes that of their potentials, and spectra wouldn't show it as it stands. Members can differ in their site and coverage, and their own records have the known errors."], "members": [{"member": "Si(100)-(2×1), with one H on each dimer atom", "note": "1s of C in C5H13AlO, bonded to 3 H and Al; counted from free AlMe2(OiPr)'s C bonded to 3 H and Al; its sort is unchecked against measurements", "r²SCAN": -1.67, "HSE06": -1.7, "PBEsol": -1.7}, {"member": "Si₀.₅Ge₀.₅(100)-(2×1), with one H on each dimer atom", "note": "1s of C in C5H13AlO, bonded to 3 H and Al; counted from free AlMe2(OiPr)'s C bonded to 3 H and Al; its sort is unchecked against measurements", "r²SCAN": -1.61, "HSE06": -1.65, "PBEsol": -1.65}], "agreement": {"margin": 0.1, "all methods": {"on_each_member's_sign": {"agree": 2, "disagree": 0}, "on_each_pair's_order": {"agree": 0, "disagree": 0, "too_close_to_tell": 1}}, "HSE06 against r²SCAN": {"on_each_member's_sign": {"agree": 2, "disagree": 0}, "on_each_pair's_order": {"agree": 0, "disagree": 0, "too_close_to_tell": 1}, "mean_difference": -0.035, "mean_absolute_difference_as_percent_of_the_mean_size": 2.1, "mean_absolute_difference_in_changes_between_members_as_percent_of_their_mean_size": null}, "PBEsol against r²SCAN": {"on_each_member's_sign": {"agree": 2, "disagree": 0}, "on_each_pair's_order": {"agree": 0, "disagree": 0, "too_close_to_tell": 1}, "mean_difference": -0.035, "mean_absolute_difference_as_percent_of_the_mean_size": 2.1, "mean_absolute_difference_in_changes_between_members_as_percent_of_their_mean_size": null}}}, {"quantity": "shift from free AlMe2(OiPr)'s C bonded to 3 H and C, in eV", "methods_and_checks": ["Plane-wave PAW DFT in VASP 6.6.1, as the difference of total energies with and without a core hole, corrected on a surface for the hole's periodic images. Each functional takes the same structure, which r²SCAN+rVV10 in our DFT code relaxed, mostly from a learned potential's proposal. Each element's binding energies are tied to one measured line, so the functionals' agreement on their size shows little, and it's their changes between members that test them. The runs have a frozen core, and on our test molecules r²SCAN's 2p shifts of Al, Si, P and S were on average 6 to 7% larger than all-electron PySCF's, by up to 0.6 eV, and some metals' were off by as large a share or more. A small shift whose initial- and final-state parts nearly cancel can be off by a larger one. A member with unlike atoms of an element gives the sort that its note names. Unless the quantity names an element, that atom can be of another element from one member to the next, as the one that binds comes first. Outside metals each face has its own zero, its vacuum level, so a change of binding energy between faces includes that of their potentials, and spectra wouldn't show it as it stands. Members can differ in their site and coverage, and their own records have the known errors."], "members": [{"member": "Si(100)-(2×1), with one H on each dimer atom", "note": "1s of C in C5H13AlO, bonded to 3 H and C; counted from free AlMe2(OiPr)'s C bonded to 3 H and C; its sort is unchecked against measurements", "r²SCAN": -0.37, "HSE06": -0.39, "PBEsol": -0.47}, {"member": "Si₀.₅Ge₀.₅(100)-(2×1), with one H on each dimer atom", "note": "1s of C in C5H13AlO, bonded to 3 H and C; counted from free AlMe2(OiPr)'s C bonded to 3 H and C; its sort is unchecked against measurements", "r²SCAN": -0.36, "HSE06": -0.38, "PBEsol": -0.46}], "agreement": {"margin": 0.1, "all methods": {"on_each_member's_sign": {"agree": 2, "disagree": 0}, "on_each_pair's_order": {"agree": 0, "disagree": 0, "too_close_to_tell": 1}}, "HSE06 against r²SCAN": {"on_each_member's_sign": {"agree": 2, "disagree": 0}, "on_each_pair's_order": {"agree": 0, "disagree": 0, "too_close_to_tell": 1}, "mean_difference": -0.02, "mean_absolute_difference_as_percent_of_the_mean_size": 5.5, "mean_absolute_difference_in_changes_between_members_as_percent_of_their_mean_size": null}, "PBEsol against r²SCAN": {"on_each_member's_sign": {"agree": 2, "disagree": 0}, "on_each_pair's_order": {"agree": 0, "disagree": 0, "too_close_to_tell": 1}, "mean_difference": -0.1, "mean_absolute_difference_as_percent_of_the_mean_size": 27.4, "mean_absolute_difference_in_changes_between_members_as_percent_of_their_mean_size": null}}}, {"quantity": "shift from the substrate's own line, of a surface atom that the species has changed, in eV", "methods_and_checks": ["Plane-wave PAW DFT in VASP 6.6.1, as the difference of total energies with and without a core hole, corrected on a surface for the hole's periodic images. Each functional takes the same structure, which r²SCAN+rVV10 in our DFT code relaxed, mostly from a learned potential's proposal. Each element's binding energies are tied to one measured line, so the functionals' agreement on their size shows little, and it's their changes between members that test them. The runs have a frozen core, and on our test molecules r²SCAN's 2p shifts of Al, Si, P and S were on average 6 to 7% larger than all-electron PySCF's, by up to 0.6 eV, and some metals' were off by as large a share or more. A small shift whose initial- and final-state parts nearly cancel can be off by a larger one. A member with unlike atoms of an element gives the sort that its note names. Unless the quantity names an element, that atom can be of another element from one member to the next, as the one that binds comes first. Outside metals each face has its own zero, its vacuum level, so a change of binding energy between faces includes that of their potentials, and spectra wouldn't show it as it stands. Members can differ in their site and coverage, and their own records have the known errors."], "members": [{"member": "Si(100)-(2×1), with one H on each dimer atom", "note": "2p3/2 of surface Si bonded to H and 2 Si, and to O of the species; its sort is unchecked against measurements", "r²SCAN": 1.44, "HSE06": 1.45, "PBEsol": 1.26}, {"member": "Si₀.₅Ge₀.₅(100)-(2×1), with one H on each dimer atom", "note": "2p3/2 of surface Si bonded to H, Si and Ge, and to O of the species; its sort is unchecked against measurements", "r²SCAN": 1.34, "HSE06": 1.36, "PBEsol": 1.17}], "agreement": {"margin": 0.1, "all methods": {"on_each_member's_sign": {"agree": 2, "disagree": 0}, "on_each_pair's_order": {"agree": 0, "disagree": 0, "too_close_to_tell": 1}}, "HSE06 against r²SCAN": {"on_each_member's_sign": {"agree": 2, "disagree": 0}, "on_each_pair's_order": {"agree": 0, "disagree": 0, "too_close_to_tell": 1}, "mean_difference": 0.015, "mean_absolute_difference_as_percent_of_the_mean_size": 1.1, "mean_absolute_difference_in_changes_between_members_as_percent_of_their_mean_size": null}, "PBEsol against r²SCAN": {"on_each_member's_sign": {"agree": 2, "disagree": 0}, "on_each_pair's_order": {"agree": 0, "disagree": 0, "too_close_to_tell": 1}, "mean_difference": -0.175, "mean_absolute_difference_as_percent_of_the_mean_size": 12.6, "mean_absolute_difference_in_changes_between_members_as_percent_of_their_mean_size": null}}}]}